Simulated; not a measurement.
{"formula": "Nb14WGa", "space_group": "P4/mmm", "property": "plasma frequency and Fermi velocity", "method": {"name": "r²SCAN", "program": "The DFT code and BoltzTraP2 26.3.1", "known_error": "In our tests on 28 metals, its plasma frequencies missed the measured ones by 13% in the median and were mostly too high, most of all in the magnets Fe and FeSn, at 1.7 and 2.6 times the measured."}, "notes": ["BoltzTraP2 interpolated the bands from 484 irreducible k-points. The sums over the Fermi surface are at 300 K, without spin–orbit coupling. The plasma frequency is Drude's, unscreened. All electrons are taken to have one mean free path λ, which isn't calculated. Correlations that make electrons heavier are left out."], "structure": {"cell": {"a": 6.561, "c": 6.584}, "sites": [["Nb", "1a", 0, 0, 0], ["Nb", "1c", 0.5, 0.5, 0], ["Nb", "2e", 0, 0.5, 0.5], ["Nb", "2f", 0, 0.5, 0], ["Nb", "8r", 0.2464, 0.2464, 0.2518], ["W", "1b", 0, 0, 0.5], ["Ga", "1d", 0.5, 0.5, 0.5]], "relaxed_in": "r²SCAN", "starting_structure": "a calculated one from the Alexandria database"}, "values": {"plasma_frequency_eV": 5.33, "rms_fermi_velocity_1e5_m_per_s": 4.03, "resistivity_times_mean_free_path_1e-16_ohm_m2": 7.49, "lowest_plasma_frequency_eV": 5.25, "highest_plasma_frequency_eV": 5.5, "resistivity_times_mean_free_path_along_best_axis_1e-16_ohm_m2": 6.87, "resistivity_times_mean_free_path_along_worst_axis_1e-16_ohm_m2": 7.84}, "ground_state": {"method": "r²SCAN", "program": "dft", "energy_above_hull_meV_per_atom": 36, "magnetic_order": "none"}, "notes_on_the_results": {"notes": ["The plasma frequency is 5.25 eV in the ab plane and 5.50 along c, with a root mean square of 5.33. On their own k-mesh, these sums have 1.19 states per eV and atom at the Fermi level.", "The resistivity times λ is 7.84 × 10⁻¹⁶ Ω m² in the ab plane and 6.87 along c, with a harmonic mean of 7.49."]}, "run_times": {"this_property": ["r²SCAN single point with band energies, 7 runs (16 atoms, 150 k-points): from 10 s (bands at 36 k-points) to 37 s (bands at 484 k-points) on 16 vCPUs (AMD EPYC), summing to 2.8 min.", "BoltzTraP2, band interpolation and Boltzmann transport, 4 runs (16 atoms, 14 bands): from 3 s (36 irreducible k-points) to 6 s (484 irreducible k-points) on 4 vCPUs (Intel Xeon), summing to 17 s.", "Together these used 46 vCPU-minutes."]}}